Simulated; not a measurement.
{"formula": "LiH", "space_group": "Fm-3m", "property": "an insulator's quasiparticle gap, with spin–orbit coupling", "method": {"name": "G₀W₀ with spin–orbit coupling, starting from the crystal as relaxed in r²SCAN", "program": "dft", "run_in": "G₀W₀ from r²SCAN", "as_run": ["G₀W₀ from r²SCAN, by the DFT code, on the structure that r²SCAN relaxed in the DFT code, with the screening's full dependence on frequency and without phonons."], "in_general": "One step of many-body perturbation theory corrects the band edges, usually r²SCAN's. With elements beyond Ni, each then moves as spin–orbit coupling moves it in r²SCAN. Excitons and phonons are left out. On 23 heavy-atom crystals it missed measured gaps by 0.2 eV on average and 0.9 at worst, mostly too wide. Beyond those, CsF's was 0.8 too narrow. Copper's filled d levels make gaps about 1 eV too narrow, probably partly because our basis is incomplete. The DFT code calculates the quasiparticle levels, and r²SCAN's with and without the coupling. Our own scripts extrapolate the first in plane waves and k-points, interpolate them onto the crystal's denser bands, and add the coupling's effect.", "caveats": ["No parameter was fitted to measurement, but r²SCAN is G₀W₀'s usual start here because it came nearest to measured gaps in tests, which may have included this crystal."]}, "notes": ["G₀W₀ from r²SCAN, by the DFT code, on the structure that r²SCAN relaxed in the DFT code, with the screening's full dependence on frequency and without phonons."], "structure": {"cell": {"a": 4.006}, "sites": [["Li", "4a", 0, 0, 0], ["H", "4b", 0.5, 0.5, 0.5]], "relaxed_in": "r²SCAN", "starting_structure": "a measured one, of the deuterated compound, from the Crystallography Open Database"}, "values": {"band_gap_by_G₀W₀_in_eV": 5.46, "least_direct_gap_by_G₀W₀_in_eV": 5.46, "excess_of_the_least_direct_gap_over_the_band_gap_by_G₀W₀_in_eV": 0}, "notes_on_the_results": {"notes": ["Band gap by G₀W₀: 5.46 eV, direct, at X. No atom is heavy enough for spin–orbit coupling to matter, so it wasn't calculated.", "In r²SCAN, G₀W₀'s two edge states lie 3.63 eV apart. With bare exact exchange in place of r²SCAN's exchange and correlation they would lie 10.3 eV apart, so screening takes back 4.9 eV. The quasiparticles' weights Z are 0.78 at the top and 0.82 at the bottom.", "Convergence: 2197 k-points, with the screening and the empty bands cut off at 100 eV, give an unconverged 5.21 eV. Extrapolating the mesh, from 1024 and 2197 points, changes that by −0.01 eV. Extrapolating the basis, by runs with harder PAW files and cutoffs of up to 600 eV on a coarser mesh, changes it by +0.25 eV. The numerical error is about ±0.08 eV, mostly from carrying the basis's effect from the coarser mesh to the edge states."], "on_the_method": {"caveats": ["The numerical error is about ±0.08 eV, mostly from carrying the basis's effect from the coarser mesh to the edge states."], "uncertainty_of_the_calculation": {"band gap": "0.08 eV"}}}, "run_times": {"this_calculation": ["G₀W₀@r²SCAN quasiparticle energies with their ground state, 7 runs (2 atoms): from 1 s (3×3×3 k-mesh, 39 bands, 100 eV screening cutoff) to 47 s (8×8×8 k-mesh, 39 bands, 100 eV screening cutoff) on 4 vCPUs (Intel Xeon), summing to 98 s.", "G₀W₀@r²SCAN quasiparticle energies with their ground state (2 atoms, 13×13×13 k-mesh, 39 bands, 100 eV screening cutoff): 2.1 min on 16 vCPUs (Intel Xeon).", "r²SCAN single point with band energies (2 atoms, 8×8×8 k-mesh, bands at 126 k-points): 1 s on 4 vCPUs (Intel Xeon).", "Together these used 40 vCPU-minutes."]}}